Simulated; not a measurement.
{"formula": "Pd6AgAu", "space_group": "C2/m", "property": "magnetic ground state among collinear orders", "method": {"name": "r²SCAN", "program": "dft", "known_error": "On metals with no moment on V to Ni or in an f shell in our tests, it told rightly whether a magnet has a net moment or is an antiferromagnet in 4 of 7, gave moments to 7 of 18 that have no magnetic order, and made weak magnets' moments several times too large. Its competing phases and elements may have used any of our builds. Put on one zero, their energies agreed within 0.13 meV per atom in nine of ten, but about one magnetic run in fifty ended in another state."}, "notes": ["The moments are spins alone, and a site's is that within a sphere whose radius is about 0.4 of its atom's shortest bond.", "A label such as Pd1 counts that element's sites, in the structure's order.", "The values with spin–orbit coupling rest on a further run, with no atom moved and the spins started along c. All the others leave it out."], "caution": "Some of these results are doubtful; see the notes after them.", "structure": {"cell": {"a": 8.871, "b": 3.957, "c": 7.899, "beta": 116.45}, "sites": [["Pd", "4i", 0.2499, 0, 0.3743], ["Pd", "4i", 0.2503, 0, 0.8758], ["Pd", "4i", 0.4997, 0, 0.2492], ["Ag", "2a", 0, 0, 0], ["Au", "2c", 0, 0, 0.5]], "relaxed_in": "r²SCAN", "starting_structure": "a calculated one from the Alexandria database"}, "values": {"magnetic_order": "ferromagnetic", "kind_of_order_is_decided_in_this_method": false, "net_moment_μB_per_formula_unit": 1.42, "magnetisation_T": 0.13, "site_moments_μB": {"Pd1": 0.25, "Pd2": 0.25, "Pd3": 0.23, "Au": 0.03}, "spin_polarisation_at_fermi_level_percent": -58, "with_spin_orbit": {"sizes_of_spin_moments_μB": {"Pd": 0.22}, "net_spin_moment_μB_per_formula_unit": 1.32}, "without_it_on_the_same_k_points": {"sizes_of_spin_moments_μB": {"Pd": 0.26}, "net_spin_moment_μB_per_formula_unit": 1.51}, "list_of_orders": [{"order": "parallel spins", "energy_meV_per_magnetic_atom": 0}, {"order": "no moments", "energy_meV_per_magnetic_atom": 3.5}]}, "ground_state": {"method": "r²SCAN", "program": "dft", "energy_above_hull_meV_per_atom": 11}, "notes_on_the_results": {"notes": ["By their coarse meshes of k-points, the list's energies can be several meV off.", "The polarisation is averaged over about 0.1 eV, and is negative since it favours the minority spin.", "The magnetic order is undecided, since the lowest states are too close to rank with confidence. One of them has no moments, and the values are for another. DFT often gives a metal weak moments that the real one lacks, so this one's may not be real.", "This is the lowest state found from eight collinear starts. The list's distances and energies, per Pd, are from rougher runs with fewer k-points, on the structure relaxed from parallel spins. With the two compared states relaxed and with the full k-points, the best other state lies 4.0 meV per Pd higher."]}}